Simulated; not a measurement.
{"material": "amorphous Ge₃₇As₃₀S₃₃", "family": "infrared chalcogenide glasses", "design": {"base": "S", "second": "Ge", "second_percent": 37, "third": "As", "third_percent": 30, "fourth": null, "fourth_percent": 0}, "nominal_atomic_percent": {"As": 30.0, "Ge": 37.0, "S": 33.0}, "method": "One cell of this glass, which learned potentials quenched from the melt and DFT then relaxed. One cell's values scatter about the glass's. The melts were cooled under a load, which was chosen to bring six trial glasses near their measured densities. So fast a quench leaves more disorder than a real glass has, and the composition may really crystallise or unmix. VASP then calculated the cells in r²SCAN+rVV10 at one k-point, without spin. A cell counts as relaxed if no force is over 0.15 eV/Å. A learned potential proposes how the ions follow a strain or a field, and directions in which it slides are pinned. That can leave one cell's modulus a fifth too high. The moduli are Voigt's averages, an upper bound. Neighbours are counted within 0.4 Å of the sum of their covalent radii but not across four-membered rings, and their means are over the atoms. The mean bond length averages each kind of bond's median. The formation energy is from the elements' crystals and molecules, whose runs had their own cutoff and k-meshes, with no correction. The electrons' responses are plain r²SCAN's. The spectrum is of independent electrons on a finer mesh, with the empty bands raised by HSE06's shift. Tauc's line is fitted where α is 100,000 to 400,000 per cm. The index is at 1550 nm, from that spectrum alone. The index leaves out the defects' absorption, below the Tauc gap or under 0.25 eV in r²SCAN. A nearly gapless cell's index can be a fifth from the others'.", "check_against_measurements": {"summary": "Against measurements on chalcogenide films and glasses, this method's mean error, and its root-mean-square error in a change, were: density 3% low and 4% (32 cases, and 1 with no value); Young's modulus 14% low and 20% (32 cases); index 7% high and 11% (18 cases); dielectric constant κ 4% high and 24% (8 cases, and 2 with no value); Tauc gap 22% low and 29% (27 cases). Over amorphous materials of all sorts, they were 1% high and 2% for 50 bond lengths, and 1% high and 13% for 53 coordination numbers. Between like materials the Tauc gap did no better than predicting no change. There were too few cases to judge dielectric constant κ. No formation energy or thermal conductivity was compared.", "properties": {"density": {"bar": "met", "least_change_taken_as_resolved": "10%"}, "Young's modulus": {"bar": "missed, with an error in a change of 20%, against a bar of 13% and 44% for predicting no change", "least_change_taken_as_resolved": "22%"}, "refractive index": {"bar": "missed, with an error in a change of 11%, against a bar of 3.5% and 22% for predicting no change", "least_change_taken_as_resolved": "13%"}, "mean bond length": {"bar": "missed, with an error in a change of 2.7% among films, against a bar of 2% and 22% for predicting no change", "least_change_taken_as_resolved": "4%"}, "mean coordination number": {"bar": "missed, with an error in a change of 13% (15% among films), against a bar of 10% and 69% for predicting no change", "least_change_taken_as_resolved": "17%"}}, "failed": {"Tauc gap, between like materials": "an error in a change of 29%, against a bar of 9% and 24% for predicting no change"}}, "atoms_in_the_cell": {"As": 30, "Ge": 37, "S": 33}, "density_g_per_cm3": 4.199, "youngs_modulus_gpa": 42.354, "mean_coordination": 2.98, "mean_bond_length_angstrom": 2.391, "formation_energy_ev_per_atom": -0.075, "bulk_modulus_gpa": 29.043, "shear_modulus_gpa": 16.848, "failures": [], "structure_from_the_learned_potential": {"cubic_cell_side_angstrom": 13.329, "positions_angstrom": {"As": [[10.386, 7.883, 11.467], [3.787, 8.725, 2.307], [10.935, 7.772, 5.019], [6.569, 1.471, 7.779], [13.275, 6.609, 13.086], [7.537, 11.653, 10.067], [2.176, 5.907, 9.813], [10.293, 3.367, 13.212], [8.328, 8.015, 10.117], [7.247, 5.805, 10.716], [9.878, 3.639, 2.314], [11.225, 1.714, 3.094], [5.855, 0.594, 1.734], [13.077, 5.056, 6.742], [11.925, 9.656, 6.227], [0.381, 3.876, 1.999], [4.955, 11.253, 4.387], [9.168, 7.45, 0.266], [5.668, 11.764, 11.655], [5.922, 9.821, 1.633], [9.624, 10.086, 7.03], [7.173, 12.001, 5.088], [11.74, 5.16, 2.76], [10.09, 13.012, 2.299], [9.712, 2.052, 10.089], [0.912, 2.19, 4.409], [1.865, 6.204, 7.359], [6.099, 9.509, 12.533], [3.904, 13.135, 5.535], [4.549, 11.865, 1.985]], "Ge": [[5.09, 3.073, 4.339], [12.642, 4.23, 13.145], [1.105, 11.248, 0.514], [3.138, 3.156, 11.983], [4.953, 12.985, 7.813], [1.447, 10.109, 8.852], [11.383, 7.24, 1.37], [7.609, 0.826, 9.838], [10.873, 10.241, 11.995], [3.909, 8.466, 12.09], [11.539, 6.563, 8.037], [5.968, 5.008, 2.635], [3.034, 4.163, 6.722], [8.556, 5.18, 12.828], [13.269, 6.632, 10.508], [6.935, 0.127, 12.94], [10.913, 0.254, 11.245], [11.44, 9.168, 3.041], [12.195, 11.311, 4.199], [9.812, 1.831, 5.081], [0.863, 1.473, 6.733], [2.425, 0.92, 1.249], [1.959, 11.668, 5.716], [1.635, 5.975, 1.778], [7.041, 7.691, 4.939], [13.248, 1.022, 11.706], [4.114, 6.389, 1.579], [7.77, 0.03, 3.141], [12.763, 6.309, 4.68], [9.271, 7.742, 7.837], [3.012, 8.248, 9.772], [4.675, 9.25, 6.68], [10.712, 1.863, 7.894], [5.605, 3.569, 8.785], [9.409, 13.15, 13.243], [8.332, 9.85, 4.897], [1.93, 13.086, 10.899]], "S": [[6.912, 4.112, 0.739], [2.246, 9.575, 6.608], [4.43, 6.339, 12.695], [9.031, 10.947, 13.004], [7.718, 1.981, 4.321], [9.253, 9.876, 2.862], [4.8, 7.763, 8.539], [3.005, 12.443, 8.997], [12.713, 8.323, 9.062], [7.722, 6.563, 6.76], [0.126, 0.609, 0.556], [5.238, 4.409, 6.407], [10.06, 3.528, 6.504], [4.82, 7.604, 4.963], [0.543, 3.209, 11.492], [10.175, 0.155, 6.531], [1.071, 7.33, 3.532], [7.63, 6.487, 3.142], [11.602, 5.223, 9.885], [0.316, 12.612, 6.886], [12.843, 2.086, 8.44], [2.991, 3.221, 0.945], [1.164, 11.17, 3.732], [2.563, 3.768, 4.535], [6.282, 11.194, 8.249], [6.576, 1.859, 11.563], [2.457, 8.985, 0.446], [3.385, 0.732, 12.298], [1.502, 11.046, 11.556], [11.304, 11.599, 10.25], [2.734, 2.247, 7.846], [7.8, 4.358, 9.099], [12.314, 10.249, 0.395]]}}, "structure_relaxed_by_dft": {"cubic_cell_side_angstrom": 13.332, "positions_angstrom": {"As": [[10.367, 7.88, 11.47], [3.714, 8.777, 2.221], [10.914, 7.79, 5.033], [6.572, 1.449, 7.724], [13.305, 6.622, 13.079], [7.505, 11.637, 10.039], [2.241, 5.86, 9.791], [10.274, 3.384, 13.244], [8.275, 8.021, 10.139], [7.244, 5.775, 10.756], [9.857, 3.644, 2.36], [11.287, 1.698, 3.069], [5.886, 0.599, 1.763], [13.114, 5.035, 6.752], [11.893, 9.674, 6.267], [0.336, 3.924, 2.039], [4.933, 11.262, 4.359], [9.184, 7.506, 0.293], [5.663, 11.729, 11.684], [5.927, 9.797, 1.657], [9.572, 10.078, 7.02], [7.148, 11.973, 5.083], [11.722, 5.219, 2.771], [10.146, 13.004, 2.254], [9.671, 2.06, 10.087], [0.792, 2.249, 4.466], [1.913, 6.218, 7.333], [6.199, 9.473, 12.566], [3.857, 13.178, 5.478], [4.562, 11.885, 1.959]], "Ge": [[5.063, 2.945, 4.277], [12.647, 4.239, 13.168], [1.008, 11.376, 0.446], [3.272, 3.037, 12.088], [4.897, 13.017, 7.761], [1.464, 10.053, 8.79], [11.415, 7.293, 1.345], [7.581, 0.809, 9.807], [10.811, 10.26, 11.979], [3.998, 8.454, 12.046], [11.544, 6.579, 8.051], [5.962, 4.969, 2.647], [3.072, 4.152, 6.692], [8.563, 5.217, 12.863], [13.331, 6.562, 10.51], [6.906, 0.156, 12.921], [10.908, 0.256, 11.204], [11.399, 9.194, 3.05], [12.104, 11.383, 4.243], [9.889, 1.813, 5.075], [0.875, 1.474, 6.794], [2.383, 0.92, 1.348], [1.928, 11.696, 5.74], [1.643, 6.0, 1.797], [7.049, 7.645, 4.91], [13.242, 1.068, 11.657], [4.133, 6.428, 1.571], [7.817, 13.327, 3.154], [12.765, 6.33, 4.721], [9.248, 7.736, 7.863], [3.059, 8.232, 9.735], [4.748, 9.205, 6.634], [10.71, 1.892, 7.911], [5.669, 3.594, 8.717], [9.396, 13.217, 13.212], [8.297, 9.813, 4.886], [1.937, 13.135, 10.868]], "S": [[6.939, 4.079, 0.733], [2.323, 9.57, 6.575], [4.458, 6.311, 12.683], [8.972, 10.99, 12.984], [7.789, 1.967, 4.319], [9.206, 9.909, 2.844], [4.824, 7.688, 8.456], [3.273, 12.241, 9.242], [12.727, 8.301, 9.143], [7.698, 6.546, 6.773], [0.075, 0.673, 0.533], [5.282, 4.332, 6.318], [10.097, 3.549, 6.483], [4.828, 7.54, 4.894], [0.557, 3.255, 11.52], [10.231, 0.152, 6.56], [1.149, 7.296, 3.607], [7.649, 6.445, 3.097], [11.587, 5.232, 9.919], [0.402, 12.609, 7.108], [12.835, 2.117, 8.491], [3.096, 3.205, 1.034], [1.069, 11.293, 3.756], [2.587, 3.712, 4.521], [6.221, 11.192, 8.202], [6.523, 1.883, 11.517], [2.507, 9.09, 0.321], [3.373, 0.605, 12.45], [1.196, 11.142, 11.464], [11.186, 11.596, 10.194], [2.736, 2.275, 7.906], [7.874, 4.362, 9.146], [12.235, 10.35, 0.392]]}}, "run_times": ["melt and quench on a learned NEP in LAMMPS, and an anneal on PET-MAD-S 1.6, 6 runs (100 atoms): 981 to 1,513 s each on 4 vCPUs (Intel Xeon).", "r²SCAN+rVV10 relaxation in VASP, 6 runs (100 atoms): 292 to 1,403 s each on 16 vCPUs (AMD EPYC, Intel Xeon).", "r²SCAN response to a field in VASP, 4 runs (100 atoms): 2,047 to 2,653 s each on 16 vCPUs (AMD EPYC).", "r²SCAN+rVV10 force constants in VASP, 4 runs (100 atoms): 372 to 777 s each on 16 vCPUs (AMD EPYC, Intel Xeon).", "r²SCAN+rVV10 elastic constants in VASP, 6 runs (100 atoms): 642 to 2,442 s each on 16 vCPUs (AMD EPYC).", "HSE06 levels in VASP, 4 runs (100 atoms): 143 to 201 s each on 16 vCPUs (AMD EPYC).", "r²SCAN optical spectrum in VASP, 4 runs (100 atoms): 435 to 1,002 s each on 16 vCPUs (AMD EPYC)."]}